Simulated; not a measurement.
{"formula": "Bi6Zn3Fe4O24", "space_group": "P-1", "property": "magnetic ground state among collinear orders", "method": {"name": "r²SCAN+U (U = 2.5 eV on Fe)", "program": "dft", "known_error": "On oxides and halides with a U in our tests, it told rightly whether a magnet has a net moment or is an antiferromagnet in 158 of 184, missed measured ordered moments by 0.3 μB on average, and gave an order to 10 of 11 that really have none. Its competing phases and elements may have used any of our builds. Put on one zero, their energies agreed within 0.13 meV per atom in nine of ten, but about one magnetic run in fifty ended in another state."}, "notes": ["The moments are spins alone, and a site's is that within a sphere whose radius is about 0.4 of its atom's shortest bond.", "A label such as Fe1 counts that element's sites, in the structure's order.", "The values with spin–orbit coupling rest on a further run, with no atom moved and the spins started along c. All the others leave it out.", "In our tests on oxides, the gap in r²SCAN with a U missed measured ones by 0.5 eV on average, and was about as often too wide as too narrow."], "caution": "Some of these results are doubtful; see the notes after them.", "values": {"magnetic_order": "antiferromagnetic", "kind_of_order_is_decided_in_this_method": true, "net_moment_μB_per_formula_unit": 0.0, "site_moments_μB": {"Fe1": [3.9, -3.9], "Fe2": [3.79, -3.79], "O1": [0.09, -0.09], "O3": [0.08, -0.08], "O4": [0.05, -0.05], "O5": [0.05, -0.05], "O8": [0.07, -0.07], "O9": [0.06, -0.06], "O10": [0.04, -0.04], "O11": [0.14, -0.14]}, "with_spin_orbit": {"sizes_of_spin_moments_μB": {"Fe": {"from": 3.79, "to": 3.9}}}, "without_it_on_the_same_k_points": {"sizes_of_spin_moments_μB": {"Fe": {"from": 3.79, "to": 3.9}}}, "list_of_orders": [{"order": "spins opposed in all of the Fe1–Fe1 pairs at 3.13 Å, none of the Fe2–Fe2 pairs at 3.35 Å, all at 4.50 Å and none of the Fe1–Fe1 pairs at 4.96 Å", "energy_meV_per_magnetic_atom": -23}, {"order": "the ground state's order (spins opposed in all of the Fe1–Fe1 pairs at 3.13 Å, all of the Fe2–Fe2 pairs at 3.35 Å, all at 4.50 Å and all of the Fe1–Fe1 pairs at 4.96 Å)", "energy_meV_per_magnetic_atom": -22}, {"order": "spins opposed in none of the Fe1–Fe1 pairs at 3.13 Å, all of the Fe2–Fe2 pairs at 3.35 Å, none at 4.50 Å and none of the Fe1–Fe1 pairs at 4.96 Å", "energy_meV_per_magnetic_atom": -22}, {"order": "parallel spins", "energy_meV_per_magnetic_atom": 0}]}, "structure": {"cell": {"a": 6.521, "b": 7.802, "c": 11.191, "alpha": 104.64, "beta": 97.68, "gamma": 109.6}, "sites": [["Bi", "2i", 0.1026, 0.9054, 0.6058], ["Bi", "2i", 0.3636, 0.3313, 0.2298], ["Bi", "2i", 0.3697, 0.8113, 0.1917], ["Zn", "1a", 0, 0, 0], ["Zn", "2i", 0.0293, 0.4858, 0.7006], ["Fe", "2i", 0.2623, 0.3707, 0.9087], ["Fe", "2i", 0.4737, 0.7728, 0.4841], ["O", "2i", 0.0352, 0.6718, 0.1764], ["O", "2i", 0.0413, 0.2823, 0.2935], ["O", "2i", 0.1383, 0.7036, 0.464], ["O", "2i", 0.158, 0.2658, 0.0479], ["O", "2i", 0.198, 0.1134, 0.4989], ["O", "2i", 0.2565, 0.1118, 0.786], ["O", "2i", 0.2933, 0.0261, 0.1357], ["O", "2i", 0.3242, 0.5363, 0.7987], ["O", "2i", 0.3729, 0.6154, 0.302], ["O", "2i", 0.4219, 0.6213, 0.0472], ["O", "2i", 0.4709, 0.6382, 0.5972], ["O", "2i", 0.4824, 0.0085, 0.6176]], "relaxed_in": "r²SCAN+U (U = 2.5 eV on Fe)", "starting_structure": "a calculated one from the Materials Project"}, "ground_state": {"method": "r²SCAN+U", "program": "dft", "energy_above_hull_meV_per_atom": 135}, "notes_on_the_results": {"notes": ["By their coarse meshes of k-points, the list's energies can be several meV off.", "Spins are opposed in all of the Fe1–Fe1 pairs at 3.14 Å and in all of the Fe2–Fe2 pairs at 3.37 Å. The spins form alternating (1 −1 1) layers, 2.0 to 3.1 Å apart.", "This is the lowest state found from 35 collinear starts. The list's distances and energies, per Fe, are from rougher runs with fewer k-points, on the structure relaxed from parallel spins. With the two compared states relaxed and with the full k-points, this state lies 23 meV per Fe below parallel spins. The order that is lowest in the list has no final run to set against this one, so the pattern of the opposed spins is in doubt. The list leaves out further states, from −22 up.", "The electrons with a U may settle in several states, and this is the lowest that a search found in this cell.", "The ground state's band edges weren't searched for again with spin–orbit coupling, so its gap with that may be too wide."]}}